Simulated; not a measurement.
{"formula": "Rb2Ca3Br8", "space_group": "C2/m", "property": "refractive index and optical absorption", "method": {"name": "r²SCAN+rVV10 by independent particles, moved to HSE06's gap, without excitons, local fields, phonons or spin–orbit coupling", "program": "dft", "known_error": "In our tests on 54 crystals with direct gaps over 1.2 eV, it missed the refractive index measured below the gap by 3% on average, while Abbe numbers were about a quarter too high, and absorption near the edge was often only half the measured."}, "notes": ["The onsets rest on HSE06's gap, which is too narrow in such halides, and leave out excitons, which lower a real edge and so take back part of that error. In our tests on five, that gap lay from 1.5 eV under the measured edge of absorption to 0.3 above it.", "The remaining notes are on the crystal's structure and ground state.", "The gap of a halide in r²SCAN+rVV10 is typically 25 to 35% too narrow, by our tests."], "structure": {"cell": {"a": 16.316, "b": 8.558, "c": 7.377, "beta": 108.25}, "sites": [["Rb", "4i", 0.2649, 0, 0.8333], ["Ca", "2a", 0, 0, 0], ["Ca", "4h", 0, 0.2592, 0.5], ["Br", "4i", 0.1012, 0, 0.4039], ["Br", "4i", 0.3867, 0, 0.5426], ["Br", "8j", 0.103, 0.2322, 0.8949]], "relaxed_in": "r²SCAN+rVV10", "starting_structure": "a calculated one from the Alexandria database"}, "values": {"refractive_index_at_long_wavelengths": 1.66, "electronic_permittivity": 2.76, "refractive_index_at_589_nm": 1.69, "birefringence_at_long_wavelengths": 0.005, "birefringence_at_589_nm": 0.006, "abbe_number": 36, "onset_of_direct_absorption_at_1_per_μm_eV": 5.9, "onset_above_band_gap_eV": 0.13, "onset_of_direct_absorption_at_10_per_μm_eV": 6.48, "direct_absorption_at_589_nm_per_μm": 0, "efficiency_of_an_ideal_solar_cell_0.5_μm_thick_by_direct_absorption_percent": 0.0}, "ground_state": {"method": "r²SCAN+rVV10", "program": "dft", "energy_above_hull_meV_per_atom": 30, "magnetic_order": "none"}, "notes_on_the_results": {"notes": ["Every transition is moved up by 0.64 eV, which makes the least direct gap 5.87 eV, as in HSE06. The band gap in HSE06 is 5.77 eV, and without phonons nothing is absorbed between the two.", "The transition across r²SCAN+rVV10's least direct gap, at Γ, is allowed: its Kane energy 2|p|²/m is 3.95 eV, as a mean over polarisations. That is summed over the 2 transitions within about 0.03 eV of the lowest. Another strong transition lies only 0.13 eV higher, and isn't counted.", "Some polarisation reaches 1 per μm at 5.88 eV, and at 6.00 eV all of them do, a spread of 0.12 eV. The first polarisation lies at 5° from c and the last nearly perpendicular to the bc plane, 89° apart.", "Up to 13 eV, the mean ε₂, smoothed by 0.1 eV, has peaks of 3.9 at 7.3 eV and 4.2 at 9.1 eV."]}, "run_times": {"this_property": ["HSE06 single point with band energies (13 atoms, 15 k-points, bands at 6 k-points): 15 s on 16 vCPUs (AMD EPYC).", "r²SCAN+rVV10 single point with independent-particle optics (13 atoms, 48 k-points, 24-point k-mesh for the optics, 150 bands, k·p interpolation between the k-points): 82 s on 4 vCPUs (AMD EPYC).", "r²SCAN+rVV10 single point with independent-particle optics (13 atoms, 48 k-points, 1 k-point for the optics, 59 empty bands): 50 s on 4 vCPUs (AMD EPYC).", "Together these used 13 vCPU-minutes."]}}